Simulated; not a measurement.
{"formula": "VMoCoPt", "space_group": "Pmmm", "property": "relaxed structure and formation energy", "method": {"name": "r²SCAN", "program": "dft", "known_error": "On magnetic metals in our tests, it missed measured formation enthalpies by 0.08 eV per atom and volumes by 2% on average. Its competing phases and elements may have used any of our builds. Put on one zero, their energies agreed within 0.13 meV per atom in nine of ten, but about one magnetic run in fifty ended in another state."}, "notes": ["A learned potential took the relaxation's first steps, and DFT finished it. No distortion of lower symmetry was looked for, except any that an order of spins or orbitals brings, so the crystal may be unstable against one.", "The values with spin–orbit coupling rest on a further run, with no atom moved and the spins started along c. All the others leave it out.", "The hull is built from a list of measured and predicted phases of these elements, in the same method. Most of those were relaxed by a learned potential and then loosely by DFT, which in a few left the potential's cell as it was.", "In our tests the cohesive energies of 22 transition metals missed by 0.4 eV per atom on average, and a compound carries its elements' errors in proportion.", "The states at the Fermi level are averaged over about 0.1 eV.", "Our list of phases has no other structure of this formula, so none was compared.", "r²SCAN puts the magnetic metals Cr, Fe and Co too low in energy beside many of their compounds, so one that has been made can seem unstable, most of all where that element is among its competing phases. In our tests, the formation energies of CoSb, Co₂P, Zr₂Co, HfCo₂, FeGe, FeSi and Cr₃Si lay about 0.1 to 0.2 eV per atom above measured ones, but those of Pt's alloys with Cr or Fe (CrPt₃, FePt, FePt₃ and Fe₃Pt) lay about as far below.", "r²SCAN can give a metal moments that are too large, or that the real one lacks, and can choose the wrong order."], "values": {"formation_energy_eV_per_atom": -0.237, "energy_above_hull_meV_per_atom": 102, "cohesive_energy_eV_per_atom": 5.41, "band_gap_eV": 0.0, "states_at_fermi_level_per_eV_per_atom": 0.55, "unenhanced_sommerfeld_coefficient_mJ_per_K2_per_mol_of_atoms": 1.29, "density_g_per_cm3": 12.32, "volume_Å3_per_atom": 13.51, "magnetic_order": "antiferromagnetic", "kind_of_order_is_decided_in_this_method": true, "net_moment_μB_per_formula_unit": 0.0, "formation_energy_with_spin_orbit_eV_per_atom": -0.24, "band_gap_with_spin_orbit_eV": 0.0, "states_at_fermi_level_with_spin_orbit_per_eV_per_atom": 0.56, "dimensions_of_bonding": 3, "is_polar": false, "nearest_neighbours_Å": {"Co–Pt": 2.65, "V–Mo": 2.65}, "neighbours": {"V": "4 Mo at 2.65 Å, 4 Pt at 2.66 Å and 4 Co at 2.72 Å [cuboctahedron]", "Mo": "4 V at 2.65 Å, 4 Co at 2.66 Å and 4 Pt at 2.72 Å [cuboctahedron]", "Co": "4 Pt at 2.65 Å, 4 Mo at 2.66 Å and 4 V at 2.72 Å [cuboctahedron]", "Pt": "4 Co at 2.65 Å, 4 V at 2.66 Å and 4 Mo at 2.72 Å [cuboctahedron]"}, "shortest_distances_of_other_pairs_Å": {"V–V": 3.65, "Mo–Mo": 3.65, "Co–Co": 3.65, "Pt–Pt": 3.65}, "lowest_mixture_of_other_formulas": [{"formula": "VPt", "space_group": "Pmma", "share_of_atoms": 0.5, "formation_energy_eV_per_atom": -0.678, "structure_is_from": "the Materials Project"}, {"formula": "Co", "share_of_atoms": 0.25}, {"formula": "Mo", "share_of_atoms": 0.25}], "energy_above_that_mixture_meV_per_atom": 102}, "structure": {"cell": {"a": 3.653, "b": 3.834, "c": 3.859}, "sites": [["V", "1a", 0, 0, 0], ["Mo", "1f", 0.5, 0.5, 0], ["Co", "1g", 0, 0.5, 0.5], ["Pt", "1d", 0.5, 0, 0.5]], "relaxed_in": "r²SCAN", "before_relaxation": {"source": "a calculated one from the Alexandria database", "space_group": "Pmmm", "cell": {"a": 3.651, "b": 3.84, "c": 3.891}, "sites": [["V", "1a", 0, 0, 0], ["Mo", "1f", 0.5, 0.5, 0], ["Co", "1g", 0, 0.5, 0.5], ["Pt", "1d", 0.5, 0, 0.5]]}}, "notes_on_the_results": {"notes": ["The formation energy is relative to bcc V, bcc Mo, ferromagnetic fcc Co (lower in r²SCAN than its usual form) and fcc Pt."]}, "run_times": {"relaxation_and_ground_state": ["The learned potential PET-OMat, first guess at the structure, which DFT may not use (4 atoms): 14 s on 4 vCPUs (AMD EPYC).", "r²SCAN single point, 2 runs (spin-polarised): 19 s (4 atoms, 180 k-points) and 76 s (8 atoms, 320 k-points, light settings) on 4 vCPUs (AMD EPYC).", "r²SCAN relaxation, 3 runs (spin-polarised): from 14 s (4 atoms, 686 k-points, 6 steps) to 29 s (4 atoms, 3,744 k-points, 5 steps) on 16 vCPUs (AMD EPYC), summing to 61 s.", "r²SCAN single point, 16 runs (light settings): from 6 s (4 atoms, 588 k-points) to 27 s (8 atoms, 320 k-points, spin-polarised) on 4 vCPUs (AMD EPYC), summing to 3.9 min.", "r²SCAN single point (8 atoms, 800 k-points, spin-polarised): 17 s on 16 vCPUs (AMD EPYC).", "r²SCAN single point with band energies (8 atoms, 800 k-points, bands at 317 k-points, spin-polarised): 25 s on 16 vCPUs (AMD EPYC).", "r²SCAN single point with density of states (8 atoms, 216 k-points, 1,728-point k-mesh for the density of states, spin-polarised): 11 s on 16 vCPUs (AMD EPYC).", "r²SCAN+SOC single point with density of states (8 atoms, 216 k-points, 1,728-point k-mesh for the density of states): 39 s on 16 vCPUs (AMD EPYC).", "Together these used 64 vCPU-minutes."]}}